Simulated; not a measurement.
{"formula": "Li3Ir2H9", "space_group": "P6_3/mmc", "property": "effective masses", "method": {"name": "r²SCAN without spin–orbit coupling or phonons, as the bare bands' conductivity masses, averaged over each edge's carriers at 300 K", "program": "The DFT code and BoltzTraP2 26.3.1"}, "notes": ["A carrier's mass is the harmonic mean over directions.", "The distance to the next band is the least at one k-point, among the states within 0.1 eV of the edge.", "Spin–orbit coupling on its heavy atoms can change the masses markedly.", "The remaining notes are on the crystal's structure and ground state.", "The gap in r²SCAN is typically 20 to 30% too narrow, by our tests."], "caution": "Some of these results are doubtful; see the notes after them.", "structure": {"cell": {"a": 4.638, "c": 12.928}, "sites": [["Li", "2b", 0, 0, 0.25], ["Li", "4f", "1/3", "2/3", 0.0684], ["Ir", "4f", "1/3", "2/3", 0.6533], ["H", "6h", 0.4991, 0.9982, 0.25], ["H", "12k", 0.1827, 0.3654, 0.5723]], "relaxed_in": "r²SCAN", "starting_structure": "a calculated one from the Alexandria database"}, "values": {"electron_mass_mₑ": 0.86, "electron_masses_by_direction_mₑ": {"in the ab plane": 1.0, "along c": 0.67}, "electron_density_of_states_mass_mₑ": 2.6, "effective_density_of_conduction_states_at_300_K_per_cm3": 1.1e+20, "conduction_bottom_at": "M", "distance_to_the_next_conduction_band_eV": 0.35, "hole_mass_mₑ": 3.8, "hole_masses_by_direction_mₑ": {"in the ab plane": 3.9, "along c": 3.7}, "hole_density_of_states_mass_mₑ": 8.1, "effective_density_of_valence_states_at_300_K_per_cm3": 5.8e+20, "valence_top_at": "M", "distance_to_the_next_valence_band_eV": 0.0}, "ground_state": {"method": "r²SCAN", "program": "dft", "energy_above_hull_meV_per_atom": 31, "magnetic_order": "none"}, "notes_on_the_results": {"on_the_method": {"known_error": "We have no test on bands as narrow as its holes', whose masses depend strongly on the functional, and whose real carriers often hop as small polarons."}}, "run_times": {"this_property": ["r²SCAN single point with band energies, 5 runs (28 atoms, 50 k-points): from 5 s (bands at 36 k-points) to 18 s (bands at 320 k-points) on 16 vCPUs (Intel Xeon), summing to 51 s.", "r²SCAN single point with band energies (28 atoms, 50 k-points, bands at 21 k-points): 13 s on 4 vCPUs (Intel Xeon).", "BoltzTraP2, band interpolation and Boltzmann transport (28 atoms, 6 bands, 407 irreducible k-points): 26 s on 4 vCPUs (Intel Xeon).", "Together these used 16 vCPU-minutes."]}}